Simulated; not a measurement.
{"formula": "La3RhNTe", "space_group": "P2_1/m", "property": "optical response and colour of a metal", "method": {"name": "r²SCAN+rVV10", "program": "dft", "known_error": "In our tests on 21 metals, its reflectance near 633 nm missed the measured one by 4 percentage points in the median, but by 19 to 28 in copper, TiN and AuAl₂, and in an earlier test by 38 in VN."}, "notes": ["The spectrum is that of independent particles, without local fields or spin–orbit coupling. The free electrons' damping isn't calculated, but taken as 0.1 eV. The transitions between bands are smeared by 0.1 eV, and their lifetimes, which would smooth peaks and dips, are left out.", "A reflectance is a flat surface's at normal incidence, and the colour is that of its mirror reflection in daylight. They and ε are means over polarisations. The film is free-standing and has that mean ε, and the sunlight is AM1.5G. The sphere is far smaller than the wavelength, and a value for a range is a mean over photon energy.", "r²SCAN+rVV10 misplaces the f levels of La, so the transitions from or to them are unreliable.", "The lowest plasmon is taken as the first energy at which ε₁ rises through zero with an ε₂ under 2, or under 5 if that zero is sharp. The strongest peak of energy loss can lie far higher. Over 8 eV ε₁ often grazes zero, so the plasmon can be many eV wide, and another zero could have counted. Its energy hasn't been tested against measurement."], "values": {"unscreened_plasma_energy_of_free_electrons_eV": 2.12, "least_unscreened_plasma_energy_over_polarisations_eV": 1.32, "polarisation_of_plasmon_and_onset": "in the direction in which the crystal conducts best", "lowest_plasmon_eV": 11.94, "interband_onset_eV": null, "reflectance_percent": {"450 nm": 38, "550 nm": 34, "633 nm": 33, "650 nm": 32}, "permittivity_at_633_nm": {"ε1": 10, "ε2": 6.9}, "interband_ε2": {"0.5 eV": 6.0, "0.75 eV": 9.4, "1 eV": 5.0, "1.25 eV": 6.3, "1.5 eV": 6.1, "2 eV": 7.2, "3 eV": 10, "5 eV": 8.7}, "colour_CIELAB": {"L*": 65, "a*": 1, "b*": -4, "C*": 4}, "sunlight_absorbed_by_an_opaque_piece_percent": 67, "daylight_through_a_10_nm_film_percent": 44, "width_of_hyperbolic_range_eV": 0.0, "absorption_of_a_small_sphere_in_water_um2_per_um3": {"400 to 700 nm": 10, "700 to 1350 nm": 4.9}, "mean_interband_ε2_from_800_to_2500_nm": 6.8}, "structure": {"cell": {"a": 9.191, "b": 4.201, "c": 9.584, "beta": 103.99}, "sites": [["La", "2e", 0.0668, 0.25, 0.3546], ["La", "2e", 0.3346, 0.25, 0.9796], ["La", "2e", 0.6237, 0.25, 0.345], ["Rh", "2e", 0.1522, 0.25, 0.6424], ["N", "2e", 0.5854, 0.25, 0.1047], ["Te", "2e", 0.6798, 0.25, 0.7251]], "relaxed_in": "r²SCAN+rVV10", "starting_structure": "a calculated one from the Alexandria database"}, "ground_state": {"method": "r²SCAN+rVV10", "program": "dft", "energy_above_hull_meV_per_atom": 112, "magnetic_order": "none"}, "notes_on_the_results": {"notes": ["The free electrons' plasma energy is 2.12 eV (2.6 along b, 2.3 perpendicular to the bc plane and 1.3 along c). The plasmon is given for light polarised in the direction in which the crystal conducts best. That polarisation's ε₁ first rises through zero at 0.61 eV, but with an ε₂ of 7.2 that is too damped to count as a plasmon. The lowest zero that is sharp, or has little loss, is the plasmon at 11.94 eV.", "Up to 8 eV, the mean ε₂ of the transitions between bands has local peaks of 9.5 at 0.7 eV and 10 at 2.9 eV. For light polarised in the direction in which the crystal conducts best, the ε₂ of the transitions between bands is already over 1 at 0.3 eV, the lowest energy that is looked at, so no onset is given. A clear window, in which it stays under 1 just above the plasmon, is looked for only where the plasmon lies under 5 eV.", "At 633 nm, depending on the polarisation, the reflectance runs from 31 to 34%, a contrast of 3 points.", "Between 0.5 and 5 eV, a small sphere of it in water absorbs with its most prominent peak at 0.92 eV, where its cross-section for each volume is 6.8 μm² per μm³ and ε is 0.91 + 7.1i for the polarisation that absorbs most. By 5 eV that cross-section has risen further, to 54. The sphere's plasmon needs ε₁ near −3.5 and a small ε₂.", "From 5.47 eV to 5.93 eV, ε₁ is negative for one polarisation and positive for another, and that is the widest of several such stretches. But to count as hyperbolic it has to be larger in size than ε₂ in both, and no such range is 0.05 eV wide. Within that stretch it comes nearest at 5.76 eV, where ε is −1.2 + 6.2i at 25° from a and 0.31 + 6.4i at 39° from c."]}, "run_times": {"this_property": ["r²SCAN+rVV10 single point with independent-particle optics (12 atoms, 160 k-points, 80-point k-mesh for the optics, 251 bands, k·p interpolation between the k-points): 70 s on 16 vCPUs (AMD EPYC)."]}}